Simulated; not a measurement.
{"title": "HCl splitting its H–Cl bond, from starts over Al and N, on bare AlN(10-10)", "sort": "an etchant's dissociation", "process": "chemical etching, by neutral molecules or atoms in a vacuum, with no ions, light or solvent", "equation": "the surface + HCl(g) → Cl (on 1 Al) + H (on 1 N)", "notation": "A star marks an atom that is bound to the rest of the solid, a dot a dangling bond, and (g) one molecule or atom in the gas.", "surface": "bare AlN(10-10).", "molecules": ["HCl, hydrogen chloride"], "series": [{"series": "A molecule parts over two of the surface's atoms (the proton's relay: none; the surface: bare AlN(10-10); the atoms to which its halves are drawn: Al and N)", "what_changes": "the etchant", "here": "HCl"}, {"series": "A molecule parts over two of the surface's atoms (the etchant: HCl; the proton's relay: none; the atoms to which its halves are drawn: a cation and N)", "what_changes": "the surface and its site", "here": "bare AlN(10-10); Al and N"}, {"series": "A molecule parts over two of the surface's atoms (the etchant: HCl; the proton's relay: none; the surface: bare AlN(10-10); the atoms to which its halves are drawn: Al and N; the earlier steps' gas: HCl)", "what_changes": "the number of earlier steps on that atom", "here": "0"}], "method": {"slab": "The slab was cut from the bulk crystal, with 4 bilayers and a bare, relaxed back. The lowest 2 are held. For this record DFT relaxed all but the 48 held atoms of the slab's 96 (Al₄₈N₄₈), in a periodic cell of 10.56 by 9.95 Å at 118° (0.93 nm²) that is 25 Å high. The cell's sides and the held atoms' places were set beforehand, with our DFT code, another plane-wave PAW code.", "dft": "Plane-wave PAW DFT in VASP 6.6.1, with a cutoff of 500 eV, the Γ point alone, Gaussian smearing of 0.01 eV and a dipole correction. Each gas is one molecule in a box, at the same cutoff. The PAW datasets are VASP's Al, Cl_h, H_GW and N_GW_new, whose projectors are applied in real space on slabs. Structures were converged on r²SCAN+rVV10's own forces, to 0.03 eV/Å unless a doubt says otherwise, by our optimiser, in which a learned potential only chooses the next point. Each energy is then a single point from a fresh start, with its total moment held at a whole number. Where a closed shell on a slab had orbitals that polarise easily, or a narrow gap, a start with opposed moments was tried too, and a triplet if that won, if the gap was narrow or, in r²SCAN+rVV10, if one atom had filled and empty levels close together. A molecule with a small gap was tried at other total moments. Other methods began from r²SCAN+rVV10's moments, and on a slab kept an open shell's total. The lowest state is given, and that search can miss a lower one. The values in HSE06-D3(BJ), rev-vdW-DF2 and RPBE are such single points on r²SCAN+rVV10's structures, and not those methods' own minima or saddles. RPBE has no dispersion term, so can put a state that dispersion binds, as it does a large adsorbed molecule, far too high. Short launches in RPBE start each run, seed its spins, and print the charges of r²SCAN+rVV10's orbitals, which they then hold still. Their energies and forces, of which VASP can warn, aren't used. HSE06's exact exchange is on VASP's coarser grid (PRECFOCK = Fast), which by an estimate puts about 1% of such cases off by 0.02 to 0.05 eV, or over 10% of a small value.", "search": "Paths were searched with the potential PET-MAD (PET-MAD-S 1.6, learned from r²SCAN without spin), with D3(BJ) added. From 4 choices of reacting atoms it relaxed 80 poses with the bonds half made, tried to climb from 4 of them to saddles, and drove the bonds from 10 other starts, and found 10 paths, repeats included. The choices were of these sorts: over two bonded atoms; over two atoms that aren't bonded. One of the lowest paths was then tried in DFT. A lower path, or another reaction altogether, may exist. Any barrier between the gas and the path's start wasn't searched for in DFT. Beside those counts, a second search from 24 new starts, with another learned potential, offered DFT no further path.", "zero_point_terms": "They are harmonic, from the vibrations of 8 atoms at and around the reacting bonds, with all the others held. DFT's are from central differences of 0.03 Å, which soften the turning of an X–H, so that a free H₂'s or HF's reads up to about 200i cm⁻¹. "}, "known_errors": ["This sort of step hasn't been checked against measurements. Where 17 saddles from the same search were set against experiments, mostly for small molecules on silicon and metals, r²SCAN+rVV10's energy from the gas was off by 0.38 eV on average (70% of their mean size), and too low in 16. These checks, and any counts of repeated searches, are from calculations in our DFT code, another code. The quickest 26 of 28 steps that were searched afresh in both codes had the same sort of outcome, though in one a search found only a part of the path. Their r²SCAN+rVV10 barriers and other energies differed by a mean 0.018 eV (under 2%), and by at most 0.05 eV but for two reaction energies (0.13 and 0.28 eV), whose searches probably found different products. The other 2 weren't compared.", "In a random 44 steps with a whole barrier, a harder search from another seed moved that by a mean 0.04 eV (3%), and lowered no highest saddle by over 0.05 eV, but in two it found only a barrier 0.3 or 0.5 eV (5 or 48%) higher. Of eight with a partial or stray path, it lowered one by 1.05 eV (75% of those barriers' mean). Of 11 with no barrier, it gave a saddle in one. ", "Energies are electronic ones, extrapolated to no smearing, with no zero-point, thermal or entropy terms and no spin–orbit coupling. They hold for this slab and coverage, and the slab's size wasn't varied for this case."], "reacting_bonds": {"mechanism_searched": "The molecule's Cl is drawn towards Al, but may end elsewhere. Its H is drawn towards N, but may end elsewhere.", "site_and_mechanism": "over two bonded atoms", "bonds_to_break": ["Cl97–H98"], "pairs_that_the_search_drew_together": ["Al85–Cl97", "N91–H98"]}, "outcome": "No barrier was found along this path. DFT followed it downhill to the reacted state. It starts 0.33 eV below the reactants apart, with the gas's nearest atom 2.4 Å from one of the surface's.", "values": [{"quantity": "barrier from the path's start to its end", "definition": "No saddle was found, in r²SCAN+rVV10. The other methods didn't test that.", "eV": {"r²SCAN+rVV10": 0.0}}, {"quantity": "reaction energy", "definition": "The energy of the path's end less that of the reactants apart. It's negative where the step releases energy. The product is the minimum in which this path ends, and may not be the lowest.", "eV": {"r²SCAN+rVV10": -3.29, "HSE06-D3(BJ)": -3.33, "rev-vdW-DF2": -3.07, "RPBE": -2.65}, "agreement": "The slab's 3 methods with dispersion agree on the sign, and span 0.26 eV, or 8% of r²SCAN+rVV10's value. RPBE, without dispersion, has the same sign as r²SCAN+rVV10.", "zero_point_term_to_add_eV": {"r²SCAN+rVV10": 0.15}}, {"quantity": "reaction energy to the lowest product found", "definition": "The energy of the same bond's splitting, to the lowest product of a separate search over sites and conformers, which a learned potential proposed and DFT relaxed. No path to that product was calculated. This case's series take this value. Its route or site: over two bonded atoms. In it Al85 is bonded to N79, N81, N91 and Cl97; N91 is bonded to H98, Al74, Al76 and Al85; Cl97 is bonded to Al85; H98 is bonded to N91.", "eV": {"r²SCAN+rVV10": -3.51, "HSE06-D3(BJ)": -3.56, "rev-vdW-DF2": -3.26, "RPBE": -2.86}, "agreement": "The slab's 3 methods with dispersion agree on the sign, and span 0.30 eV, or 9% of r²SCAN+rVV10's value. RPBE, without dispersion, has the same sign as r²SCAN+rVV10."}], "states": {"about": "All of these are r²SCAN+rVV10's, unless a key names another method. An atom's number is its place in the cell, and a bonded neighbour is any atom within about 1.3 times the sum of the covalent radii, which at a saddle can be a mere contact. Energies count from the surface before the step, with any arriving gas far away. Stiff vibrations are the harmonic ones above 1300 cm⁻¹, of the atoms around the reacting bonds alone. A slab's gap and edges are those of the whole thin slab at its k-points, surface states and underside included, so they aren't the material's own. Where a molecule has no bound empty level, its LUMO is a state of its box. The dipole is the whole cell's, and is positive where its positive end is on top. Bader's charges are from VASP's smooth valence density, in basins that critic2 found, and in tests lay up to 0.23 e from those of our DFT code (about 6% of Si's, and 10% of H's). ", "in_order": [{"state": "the surface before the step", "is": "a minimum", "bonded_neighbours_Å": {"Al85": "N91 1.76, N81 1.83, N79 1.83", "N91": "Al85 1.76, Al76 1.83, Al74 1.83"}, "bader_charges_e": {"Al85": 2.34, "N91": -2.33}, "gap_eV": {"r²SCAN+rVV10": 3.12, "HSE06-D3(BJ)": 3.89}, "band_edges_from_the_vacuum_eV": {"r²SCAN+rVV10": {"highest_filled": -5.85, "lowest_empty": -2.73}, "HSE06-D3(BJ)": {"highest_filled": -6.34, "lowest_empty": -2.45}}, "dipole_e_Å": -0.01}, {"state": "the arriving gas", "is": "a molecule of HCl", "lengths_Å": {"Cl97–H98": 1.28}, "stiff_vibrations_per_cm": [2979], "bonded_neighbours_Å": {"Cl97": "H98 1.28", "H98": "Cl97 1.28"}, "bader_charges_e": {"Cl97": -0.3, "H98": 0.3}, "homo_lumo_gap_eV": {"r²SCAN+rVV10": 7.79, "HSE06-D3(BJ)": 8.3}}, {"state": "the path's start", "is": "no minimum, but the point from which DFT's free relaxation began, as the potential's search placed it", "energy_eV": -0.33, "lengths_Å": {"Cl97–H98": 1.3, "Al85–Cl97": 4.27, "N91–H98": 2.42}}, {"state": "the path's end", "is": "a minimum", "energy_eV": -3.29, "lengths_Å": {"Cl97–H98": 2.43, "Al85–Cl97": 4.93, "N91–H98": 1.03}, "stiff_vibrations_per_cm": [3352], "bonded_neighbours_Å": {"Al85": "N81 1.80, N79 1.80, N91 1.84", "N91": "H98 1.03, Al85 1.84, Al76 1.93, Al74 1.93", "Cl97": "Al86 2.18", "H98": "N91 1.03"}, "bader_charges_e": {"Al85": 2.36, "N91": -2.08, "Cl97": -0.84, "H98": 0.47, "sum over the atoms from the gas": -0.37}, "gap_eV": {"r²SCAN+rVV10": 2.71, "HSE06-D3(BJ)": 3.48}, "dipole_e_Å": -0.27, "other_bonds_since_the_reactants": "Al86–Cl97 formed"}]}, "structures": {"about": "Positions in Å of the reacting groups and the atoms that hold them, with the vacuum along +z. The minima and saddles are r²SCAN+rVV10's. The slab is periodic in its plane, so two bonded atoms may be printed a cell apart.", "the path's start": "Al74 -4.67 8.76 14.11; Al76 -1.94 10.22 14.11; N79 -3.23 6.05 14.02; N81 -0.49 7.51 14.02; Al85 -2.20 7.42 14.66; Al86 -4.55 11.82 14.66; N91 -3.03 8.97 14.91; Cl97 -3.12 8.76 18.61; H98 -3.14 8.92 17.33", "the path's end": "Al74 -4.73 8.77 14.06; Al76 -1.92 10.27 14.06; N79 -3.25 6.03 13.98; N81 -0.46 7.52 13.98; Al85 -2.13 7.28 14.64; Al86 -4.56 11.84 14.94; N91 -2.99 8.89 14.88; Cl97 -4.18 11.12 16.96; H98 -3.16 9.22 15.84"}, "run_times": ["search for the step's paths with the learned potential PET-MAD and D3(BJ) (98 atoms): 380 s on 16 vCPUs (AMD EPYC).", "starts for a second search with the learned potential PET-MAD and D3(BJ) (98 atoms): 114 s on 8 vCPUs (Intel Xeon).", "searches for saddles and their ends with a learned potential, and not DFT (98 atoms): 8 s on one shared H100.", "r²SCAN+rVV10 relaxation in VASP, with the learned potential PET-MAD choosing the steps (96 atoms): 227 s on 16 vCPUs (AMD EPYC).", "r²SCAN+rVV10 single point in VASP, after a rough start in RPBE, 5 runs (96 to 98 atoms): 160 to 229 s each on 32 vCPUs (AMD EPYC, Intel Xeon).", "r²SCAN+rVV10 relaxation of a molecule in VASP, with the learned potential PET-MAD choosing the steps (2 atoms): 57 s on 8 vCPUs (AMD EPYC).", "r²SCAN+rVV10 single point of a molecule in VASP, after a rough start in RPBE (2 atoms): 91 s on 8 vCPUs (AMD EPYC).", "r²SCAN+rVV10 search for saddles and their ends in VASP, with the learned potential PET-MAD choosing the steps (98 atoms): 637 s on 32 vCPUs (Intel Xeon).", "search for the lowest product with the learned potential PET-MAD and D3(BJ) (98 atoms): 216 s on 16 vCPUs (AMD EPYC).", "r²SCAN+rVV10 relaxation in VASP, with the learned potential PET-MAD choosing the steps, 2 runs (98 atoms): 181 to 205 s each on 32 vCPUs (Intel Xeon).", "rev-vdW-DF2 single point in VASP, after a rough start in RPBE, 3 runs (96 to 98 atoms): 92 to 252 s each on 16 vCPUs (AMD EPYC, Intel Xeon).", "RPBE single point in VASP, after a rough start in RPBE, 3 runs (96 to 98 atoms): 81 to 148 s each on 16 vCPUs (AMD EPYC).", "HSE06-D3(BJ) single point in VASP, after a rough start in RPBE, 3 runs (96 to 98 atoms): 306 to 527 s each on 32 vCPUs (AMD EPYC, Intel Xeon).", "rev-vdW-DF2 single point of a molecule in VASP, after a rough start in RPBE (2 atoms): 48 s on 8 vCPUs (AMD EPYC).", "RPBE single point of a molecule in VASP, after a rough start in RPBE (2 atoms): 26 s on 8 vCPUs (AMD EPYC).", "HSE06-D3(BJ) single point of a molecule in VASP, after a rough start in RPBE (2 atoms): 37 s on 8 vCPUs (AMD EPYC).", "r²SCAN+rVV10 force constants by finite differences in VASP, 2 runs (96 to 98 atoms): 1,542 to 2,075 s each on 32 vCPUs (AMD EPYC, Intel Xeon).", "r²SCAN+rVV10 force constants by finite differences in VASP (2 atoms): 359 s on 8 vCPUs (AMD EPYC)."]}